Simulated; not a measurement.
{"pair": "Ge–Zr", "atomic_numbers": [32, 40], "series": ["Short-range repulsion between Ge and another atom", "Short-range repulsion between Zr and another atom"], "about": "The energy of two neutral atoms as they're pushed together, over that of the separate atoms in the same method. It sets how an ion scatters and slows in plasma etching, sputtering and implantation. Each value is that of the lowest electronic state found with the nuclei at rest. A real collision can be too fast to stay in that state, and can eject electrons, and in a solid the neighbours change the last few eV.", "method": "All-electron calculations in PySCF, spin-unrestricted, with scalar relativity (spin-free X2C), Gaussian nuclei, density fitting and no spin–orbit coupling. The basis is Dyall's uncontracted all-electron triple-zeta one, to which we added even-tempered diffuse functions, and d and f functions in its gaps. It has no counterpoise correction. Of the functionals, r²SCAN is the main one, and only ωB97M-V has a term for dispersion.", "search": "At each distance r²SCAN searched the spins and the numbers of filled σ, π, δ and φ orbitals, in the like double-zeta basis, with real orbitals and the symmetry C2v. It moved one electron at a time, tried the neighbouring distances' configurations and orbitals, and tried opposite spins on the two atoms. The other methods ranked up to twelve of its configurations within 2 eV of its lowest, in that basis. Its own lowest few and each of theirs were then run in the triple-zeta basis, where each method gives its lowest. They all start from r²SCAN's orbitals, so they can miss a state that it puts higher or lacks, as where Hartree–Fock would part the two spins further, or slide into another of the same symmetry. No solution's stability was tested, so one may be a saddle point, and too high. For each free atom, up to eight within 2 eV were run in every method. A d-block atom was also run from every high-spin filling of its s and d orbitals, and of their hybrids. Under about 100 eV, Hartree–Fock then made a like search of its own for the pair, and gives the lower of its two results. MP2 and CCSD(T) weren't run on that search's states.", "correlated_methods": "CCSD(T) is unrestricted MP2 in the triple-zeta basis, plus the difference between CCSD(T) and MP2 in the double-zeta one, without its highest empty orbitals. For the pair it's the lowest over the configurations that are lowest in r²SCAN, ωB97M-V or MP2. A run with an amplitude over 0.6 has broken down, and isn't counted, for the pair or for an atom. CCSD(T) also needs the same Hartree–Fock determinant in both bases. So under 100 eV it isn't given where a jump in the difference between their MP2 correlation energies suggests otherwise, as at about 0.2% of points. MP2 and CCSD(T) correlate the outer 26 of the 72 electrons, and are given only at distances where a gap still lies between those and the rest. In MP2 tests of four heavy pairs that freeze shallow shells, that raised the repulsion by up to 4% at 20 to 110 eV, and by up to 16% at a few eV.", "formulas": "ZBL, Kr–C and Molière aren't calculations of this pair. They're the general screened Coulomb formulas that simulators of sputtering and implantation use, with the last two on Firsov's screening length, as in SDTrimSP's manual (Mutzke et al., report IPP 2019-02).", "numerical_checks": "A sample of 89 pairs was searched again, about twice as widely. Atoms with open d shells are the hardest to search, and there is one such atom in 39 of those pairs, and two in 14. Of the sample's 1845 distances, the second search was over 0.05 eV lower at 5 (at worst by 0.08 eV, for Mg–La at 2.2 Å, or 4% of its energy of 2.11 eV), and the first at 4 (at worst by 0.12 eV, for Br–Zr at 2 Å, or 7.1% of its energy of -1.67 eV). At 24 test geometries of 12 pairs, a much finer grid, exact integrals on the same density, and dropping fewer nearly dependent functions each moved r²SCAN's repulsion by at most 0.004 eV, and at most 0.7%.", "lab_check": "This sort of pair hasn't been checked against measurements, which we have only for pairs of noble gases. Pairs of noble gases missed our check against 26 curves of 14 pairs, which were fitted to the scattering of fast beams between 1954 and 1974, and mostly come from one review (Leonas, Sov. Phys. Usp. 15, 266 (1973)). At the middles of those curves, from 0.4 to 78 eV, r²SCAN's closest approach is off by a mean 5.4% (the mark was 5%, the signed mean is +3.7% and the worst 13%), CCSD(T)'s by 5.4% and the ZBL formula's by 9.7%. In its changes between pairs, of a mean 0.61 Å, r²SCAN is off by 21% (the mark was a third), with the right sign in 219 of the 222 over 0.1 Å.", "doubts": ["CCSD(T) puts the free Zr atom's configuration that is lowest in r²SCAN 0.7 eV over another. So the two methods' curves end in unlike atoms, and r²SCAN's last few eV are less sure, as are the formulas' errors against them.", "Some of these results are doubtful; see the notes after them."], "free_atoms_in_r²SCAN": {"Ge": {"spin": 2, "highest_filled_level_eV": -4.69}, "Zr": {"spin": 4, "highest_filled_level_eV": -3.19, "spin_in_other_methods": {"LDA": 2, "ωB97M-V": 2, "Hartree–Fock": 2, "MP2": 2, "CCSD(T)": 2}}}, "energies_eV": [{"distance_Å": 0.3, "r²SCAN": 8172.9, "LDA": 8152.8, "PBE0": 8167.8, "ωB97M-V": 8172.8, "Hartree–Fock": 8181.0, "ZBL": 8283.4, "Kr–C": 8094.2, "Molière": 8469.1}, {"distance_Å": 0.35, "r²SCAN": 5516.0, "LDA": 5499.3, "PBE0": 5513.6, "ωB97M-V": 5517.5, "Hartree–Fock": 5529.6, "ZBL": 5580.3, "Kr–C": 5466.1, "Molière": 5965.6}, {"distance_Å": 0.4, "r²SCAN": 3819.9, "LDA": 3805.7, "PBE0": 3817.0, "ωB97M-V": 3820.7, "Hartree–Fock": 3828.7, "MP2": 3823.8, "CCSD(T)": 3825.0, "ZBL": 3889.0, "Kr–C": 3809.0, "Molière": 4336.7}, {"distance_Å": 0.45, "r²SCAN": 2729.2, "LDA": 2717.4, "PBE0": 2726.8, "ωB97M-V": 2730.1, "Hartree–Fock": 2736.4, "MP2": 2732.1, "CCSD(T)": 2733.3, "ZBL": 2785.0, "Kr–C": 2722.1, "Molière": 3224.7}, {"distance_Å": 0.5, "r²SCAN": 2017.5, "LDA": 2007.7, "PBE0": 2015.9, "ωB97M-V": 2018.5, "Hartree–Fock": 2024.7, "MP2": 2020.2, "CCSD(T)": 2021.4, "ZBL": 2039.3, "Kr–C": 1986.6, "Molière": 2438.0}, {"distance_Å": 0.6, "r²SCAN": 1092.5, "LDA": 1085.8, "PBE0": 1091.6, "ωB97M-V": 1093.5, "Hartree–Fock": 1097.2, "MP2": 1092.9, "CCSD(T)": 1093.9, "ZBL": 1151.8, "Kr–C": 1112.9, "Molière": 1443.6}, {"distance_Å": 0.7, "r²SCAN": 609.7, "LDA": 604.8, "PBE0": 609.3, "ωB97M-V": 610.7, "Hartree–Fock": 613.8, "MP2": 609.1, "CCSD(T)": 610.2, "ZBL": 685.5, "Kr–C": 656.9, "Molière": 882.8}, {"distance_Å": 0.8, "r²SCAN": 364.9, "LDA": 360.9, "PBE0": 364.7, "ωB97M-V": 365.8, "Hartree–Fock": 369.1, "MP2": 364.2, "CCSD(T)": 365.5, "ZBL": 424.1, "Kr–C": 403.2, "Molière": 551.9}, {"distance_Å": 0.9, "r²SCAN": 230.0, "LDA": 226.5, "PBE0": 229.9, "ωB97M-V": 230.9, "Hartree–Fock": 234.5, "MP2": 229.4, "CCSD(T)": 230.8, "ZBL": 270.5, "Kr–C": 254.8, "Molière": 350.7}, {"distance_Å": 1.0, "r²SCAN": 148.9, "LDA": 145.7, "PBE0": 148.9, "ωB97M-V": 149.7, "Hartree–Fock": 153.8, "MP2": 148.4, "CCSD(T)": 149.9, "ZBL": 176.9, "Kr–C": 164.6, "Molière": 225.7}, {"distance_Å": 1.1, "r²SCAN": 97.26, "LDA": 94.32, "PBE0": 97.24, "ωB97M-V": 97.91, "Hartree–Fock": 102.1, "MP2": 96.8, "CCSD(T)": 98.22, "ZBL": 118.1, "Kr–C": 108.1, "Molière": 146.7}, {"distance_Å": 1.2, "r²SCAN": 63.58, "LDA": 60.9, "PBE0": 63.54, "ωB97M-V": 64.12, "Hartree–Fock": 68.15, "MP2": 63.16, "CCSD(T)": 64.49, "ZBL": 80.42, "Kr–C": 71.92, "Molière": 96.18}, {"distance_Å": 1.3, "r²SCAN": 41.2, "LDA": 38.97, "PBE0": 41.36, "ωB97M-V": 41.95, "Hartree–Fock": 45.35, "MP2": 41.15, "CCSD(T)": 42.16, "ZBL": 55.69, "Kr–C": 48.34, "Molière": 63.49}, {"distance_Å": 1.4, "r²SCAN": 26.38, "LDA": 24.38, "PBE0": 26.54, "ωB97M-V": 27.07, "Hartree–Fock": 30.31, "MP2": 26.27, "CCSD(T)": 27.29, "ZBL": 39.18, "Kr–C": 32.76, "Molière": 42.16}, {"distance_Å": 1.5, "r²SCAN": 16.62, "LDA": 14.73, "PBE0": 16.76, "ωB97M-V": 17.13, "Hartree–Fock": 20.36, "MP2": 16.38, "CCSD(T)": 17.32, "ZBL": 27.96, "Kr–C": 22.34, "Molière": 28.14}, {"distance_Å": 1.6, "r²SCAN": 10.17, "LDA": 8.27, "PBE0": 10.23, "ωB97M-V": 10.44, "Hartree–Fock": 13.43, "MP2": 9.871, "CCSD(T)": 10.6, "ZBL": 20.22, "Kr–C": 15.32, "Molière": 18.87}, {"distance_Å": 1.8, "r²SCAN": 2.448, "LDA": 0.728, "PBE0": 2.356, "ωB97M-V": 2.803, "Hartree–Fock": 5.4, "MP2": 2.104, "CCSD(T)": 2.745, "ZBL": 10.95, "Kr–C": 7.299, "Molière": 8.577}, {"distance_Å": 2.0, "r²SCAN": -0.931, "LDA": -2.522, "PBE0": -1.027, "ωB97M-V": -0.521, "Hartree–Fock": 1.864, "MP2": -0.918, "CCSD(T)": -0.707, "ZBL": 6.17, "Kr–C": 3.526, "Molière": 3.948}, {"distance_Å": 2.2, "r²SCAN": -2.118, "LDA": -3.642, "PBE0": -2.171, "ωB97M-V": -1.629, "Hartree–Fock": 0.158, "MP2": -2.672, "CCSD(T)": -2.109, "ZBL": 3.586, "Kr–C": 1.721, "Molière": 1.835}], "closest_approach": {"about": "The turning point of a head-on collision with that energy in the centre-of-mass frame, by interpolating each method's energies.", "values": [{"energy_eV": 1, "distance_Å": {"r²SCAN": 1.865, "LDA": 1.789, "PBE0": 1.86, "ωB97M-V": 1.884, "Hartree–Fock": 2.068, "MP2": 1.857, "CCSD(T)": 1.88, "ZBL": 2.706, "Kr–C": 2.353, "Molière": 2.36}, "formulas'_errors_in_%_of_r²SCAN's_distance": {"ZBL": 45.1, "Kr–C": 26.2, "Molière": 26.6}, "of_the_methods_but_Hartree–Fock": {"spread_in_%_of_r²SCAN's_distance": 5.1, "against_ZBL": "all stop the atoms closer together"}}, {"energy_eV": 3, "distance_Å": {"r²SCAN": 1.779, "LDA": 1.72, "PBE0": 1.775, "ωB97M-V": 1.792, "Hartree–Fock": 1.923, "MP2": 1.764, "CCSD(T)": 1.79, "ZBL": 2.268, "Kr–C": 2.045, "Molière": 2.071}, "formulas'_errors_in_%_of_r²SCAN's_distance": {"ZBL": 27.5, "Kr–C": 15.0, "Molière": 16.5}, "of_the_methods_but_Hartree–Fock": {"spread_in_%_of_r²SCAN's_distance": 4.0, "against_ZBL": "all stop the atoms closer together"}}, {"energy_eV": 10, "distance_Å": {"r²SCAN": 1.603, "LDA": 1.569, "PBE0": 1.604, "ωB97M-V": 1.608, "Hartree–Fock": 1.667, "MP2": 1.598, "CCSD(T)": 1.611, "ZBL": 1.831, "Kr–C": 1.715, "Molière": 1.761}, "formulas'_errors_in_%_of_r²SCAN's_distance": {"ZBL": 14.2, "Kr–C": 6.9, "Molière": 9.8}, "of_the_methods_but_Hartree–Fock": {"spread_in_%_of_r²SCAN's_distance": 2.6, "against_ZBL": "all stop the atoms closer together"}}, {"energy_eV": 30, "distance_Å": {"r²SCAN": 1.371, "LDA": 1.356, "PBE0": 1.373, "ωB97M-V": 1.377, "Hartree–Fock": 1.403, "MP2": 1.371, "CCSD(T)": 1.378, "ZBL": 1.479, "Kr–C": 1.423, "Molière": 1.484}, "formulas'_errors_in_%_of_r²SCAN's_distance": {"ZBL": 7.8, "Kr–C": 3.7, "Molière": 8.2}, "of_the_methods_but_Hartree–Fock": {"spread_in_%_of_r²SCAN's_distance": 1.6, "against_ZBL": "all stop the atoms closer together"}}, {"energy_eV": 100, "distance_Å": {"r²SCAN": 1.093, "LDA": 1.087, "PBE0": 1.093, "ωB97M-V": 1.095, "Hartree–Fock": 1.105, "MP2": 1.092, "CCSD(T)": 1.096, "ZBL": 1.143, "Kr–C": 1.119, "Molière": 1.191}, "formulas'_errors_in_%_of_r²SCAN's_distance": {"ZBL": 4.5, "Kr–C": 2.3, "Molière": 8.9}, "of_the_methods_but_Hartree–Fock": {"spread_in_%_of_r²SCAN's_distance": 0.8, "against_ZBL": "all stop the atoms closer together"}}, {"energy_eV": 300, "distance_Å": {"r²SCAN": 0.841, "LDA": 0.839, "PBE0": 0.841, "ωB97M-V": 0.842, "Hartree–Fock": 0.845, "MP2": 0.841, "CCSD(T)": 0.842, "ZBL": 0.876, "Kr–C": 0.864, "Molière": 0.935}, "formulas'_errors_in_%_of_r²SCAN's_distance": {"ZBL": 4.2, "Kr–C": 2.7, "Molière": 11.1}, "of_the_methods_but_Hartree–Fock": {"spread_in_%_of_r²SCAN's_distance": 0.4, "against_ZBL": "all stop the atoms closer together"}}, {"energy_eV": 1000, "distance_Å": {"r²SCAN": 0.615, "LDA": 0.614, "PBE0": 0.615, "ωB97M-V": 0.615, "Hartree–Fock": 0.616, "MP2": 0.615, "CCSD(T)": 0.615, "ZBL": 0.626, "Kr–C": 0.62, "Molière": 0.674}, "formulas'_errors_in_%_of_r²SCAN's_distance": {"ZBL": 1.9, "Kr–C": 0.8, "Molière": 9.7}, "of_the_methods_but_Hartree–Fock": {"spread_in_%_of_r²SCAN's_distance": 0.2, "against_ZBL": "all stop the atoms closer together"}}, {"energy_eV": 3000, "distance_Å": {"r²SCAN": 0.4354, "LDA": 0.4348, "PBE0": 0.4353, "ωB97M-V": 0.4354, "Hartree–Fock": 0.4358, "MP2": 0.4355, "CCSD(T)": 0.4356, "ZBL": 0.4385, "Kr–C": 0.4352, "Molière": 0.4627}, "formulas'_errors_in_%_of_r²SCAN's_distance": {"ZBL": 0.7, "Kr–C": 0.0, "Molière": 6.3}, "of_the_methods_but_Hartree–Fock": {"spread_in_%_of_r²SCAN's_distance": 0.2, "against_ZBL": "all stop the atoms closer together"}}]}, "momentum_transfer_cross_section": {"about": "The classical scattering integral of 1 − cos θ over the impact area, at that energy in the centre-of-mass frame, by our own quadrature. A calculated curve counts only where it's positive, so the pair's attraction is left out. The nuclear stopping is the energy that the moving atom loses to one at rest, integrated over the impact area, and so is that area times half its loss in a head-on collision. It's for the elements' mean masses, and leaves out electronic stopping.", "values": [{"energy_eV": 100, "area_Å²": {"r²SCAN": 4.38, "LDA": 4.33, "PBE0": 4.39, "ωB97M-V": 4.4, "Hartree–Fock": 4.49, "MP2": 4.38, "CCSD(T)": 4.41, "ZBL": 4.79, "Kr–C": 4.56, "Molière": 5.09}, "formulas'_errors_in_%_of_r²SCAN's_area": {"ZBL": 9.3, "Kr–C": 4.1, "Molière": 16.2}, "nuclear_stopping": {"Ge on Zr": {"energy_in_the_laboratory_eV": 180, "eV_Å²": {"r²SCAN": 389.0, "ZBL": 425.0}}, "Zr on Ge": {"energy_in_the_laboratory_eV": 226, "eV_Å²": {"r²SCAN": 488.0, "ZBL": 534.0}}}}, {"energy_eV": 300, "area_Å²": {"r²SCAN": 2.69, "LDA": 2.67, "PBE0": 2.69, "ωB97M-V": 2.69, "Hartree–Fock": 2.72, "MP2": 2.69, "CCSD(T)": 2.7, "ZBL": 2.89, "Kr–C": 2.81, "Molière": 3.25}, "formulas'_errors_in_%_of_r²SCAN's_area": {"ZBL": 7.5, "Kr–C": 4.3, "Molière": 20.8}, "nuclear_stopping": {"Ge on Zr": {"energy_in_the_laboratory_eV": 539, "eV_Å²": {"r²SCAN": 715.0, "ZBL": 769.0}}, "Zr on Ge": {"energy_in_the_laboratory_eV": 677, "eV_Å²": {"r²SCAN": 899.0, "ZBL": 966.0}}}}, {"energy_eV": 1000, "area_Å²": {"r²SCAN": 1.45, "LDA": 1.44, "PBE0": 1.45, "ωB97M-V": 1.45, "Hartree–Fock": 1.45, "MP2": 1.45, "CCSD(T)": 1.45, "ZBL": 1.54, "Kr–C": 1.5, "Molière": 1.78}, "formulas'_errors_in_%_of_r²SCAN's_area": {"ZBL": 6.1, "Kr–C": 3.7, "Molière": 23.1}, "nuclear_stopping": {"Ge on Zr": {"energy_in_the_laboratory_eV": 1796, "eV_Å²": {"r²SCAN": 1280.0, "ZBL": 1360.0}}, "Zr on Ge": {"energy_in_the_laboratory_eV": 2256, "eV_Å²": {"r²SCAN": 1610.0, "ZBL": 1710.0}}}}, {"energy_eV": 3000, "area_Å²": {"r²SCAN": 0.774, "LDA": 0.772, "PBE0": 0.774, "ωB97M-V": 0.775, "Hartree–Fock": 0.776, "MP2": 0.775, "CCSD(T)": 0.775, "ZBL": 0.787, "Kr–C": 0.773, "Molière": 0.9}, "formulas'_errors_in_%_of_r²SCAN's_area": {"ZBL": 1.6, "Kr–C": -0.2, "Molière": 16.2}, "nuclear_stopping": {"Ge on Zr": {"energy_in_the_laboratory_eV": 5389, "eV_Å²": {"r²SCAN": 2060.0, "ZBL": 2090.0}}, "Zr on Ge": {"energy_in_the_laboratory_eV": 6768, "eV_Å²": {"r²SCAN": 2590.0, "ZBL": 2630.0}}}}]}, "electronic_states": {"about": "In r²SCAN. The screening is the energy as a share of the bare nuclei's repulsion. The spin is the excess of electrons with one spin over those with the other, or 2S. Where S² is well over S(S + 1), the determinant mixes several spin states, and its spin needn't be the true ground state's. Other methods' spins are given where their lowest configuration's differs. A dipole is positive if the second atom's end is. The next configuration's energy is over the lowest's, and is given only where one that was run lies within 1 eV. It has to differ in its numbers of σ, π, δ or φ electrons, or of doubly filled orbitals.", "values": [{"distance_Å": 0.3, "screening": 0.133, "electrons": "28 σ, 32 π, 12 δ", "spin": 0, "S²": 0.0, "highest_filled_level_eV": -3.7, "dipole_D": -0.5, "starts_tried": 6}, {"distance_Å": 0.35, "screening": 0.105, "electrons": "28 σ, 32 π, 12 δ", "spin": 0, "S²": 0.0, "highest_filled_level_eV": -2.6, "dipole_D": -2.27, "spin_in_other_methods": {"Hartree–Fock": 2}, "next_configuration_eV": 0.78, "starts_tried": 10}, {"distance_Å": 0.4, "screening": 0.0829, "electrons": "28 σ, 32 π, 12 δ", "spin": 0, "S²": 0.0, "highest_filled_level_eV": -3.44, "dipole_D": 3.26, "starts_tried": 10}, {"distance_Å": 0.45, "screening": 0.0666, "electrons": "28 σ, 32 π, 12 δ", "spin": 0, "S²": 0.0, "highest_filled_level_eV": -4.3, "dipole_D": 3.28, "starts_tried": 12}, {"distance_Å": 0.5, "screening": 0.0547, "electrons": "28 σ, 32 π, 12 δ", "spin": 0, "S²": 0.0, "highest_filled_level_eV": -4.73, "dipole_D": 2.72, "starts_tried": 10}, {"distance_Å": 0.6, "screening": 0.0356, "electrons": "30 σ, 31 π, 11 δ", "spin": 2, "S²": 2.01, "highest_filled_level_eV": -3.88, "dipole_D": 3.48, "next_configuration_eV": 0.25, "starts_tried": 21}, {"distance_Å": 0.7, "screening": 0.0232, "electrons": "30 σ, 32 π, 10 δ", "spin": 2, "S²": 2.01, "highest_filled_level_eV": -4.23, "dipole_D": 4.33, "next_configuration_eV": 0.59, "starts_tried": 21}, {"distance_Å": 0.8, "screening": 0.0158, "electrons": "30 σ, 32 π, 10 δ", "spin": 2, "S²": 2.01, "highest_filled_level_eV": -4.36, "dipole_D": 4.66, "next_configuration_eV": 0.86, "starts_tried": 20}, {"distance_Å": 0.9, "screening": 0.0112, "electrons": "30 σ, 32 π, 10 δ", "spin": 2, "S²": 2.01, "highest_filled_level_eV": -4.41, "dipole_D": 4.78, "next_configuration_eV": 0.82, "starts_tried": 19}, {"distance_Å": 1.0, "screening": 0.00808, "electrons": "30 σ, 32 π, 10 δ", "spin": 2, "S²": 2.01, "highest_filled_level_eV": -3.9, "dipole_D": 4.71, "next_configuration_eV": 0.77, "starts_tried": 20}, {"distance_Å": 1.1, "screening": 0.0058, "electrons": "30 σ, 32 π, 10 δ", "spin": 2, "S²": 2.01, "highest_filled_level_eV": -3.41, "dipole_D": 4.56, "next_configuration_eV": 0.72, "starts_tried": 18}, {"distance_Å": 1.2, "screening": 0.00414, "electrons": "30 σ, 32 π, 10 δ", "spin": 2, "S²": 2.01, "highest_filled_level_eV": -3.0, "dipole_D": 4.39, "next_configuration_eV": 0.18, "starts_tried": 40}, {"distance_Å": 1.3, "screening": 0.00291, "electrons": "31 σ, 32 π, 9 δ", "spin": 2, "S²": 2.01, "highest_filled_level_eV": -3.76, "dipole_D": 2.12, "next_configuration_eV": 0.22, "starts_tried": 44}, {"distance_Å": 1.4, "screening": 0.002, "electrons": "31 σ, 32 π, 9 δ", "spin": 2, "S²": 2.01, "highest_filled_level_eV": -3.76, "dipole_D": 2.48, "spin_in_other_methods": {"MP2": 0}, "next_configuration_eV": 0.2, "starts_tried": 42}, {"distance_Å": 1.5, "screening": 0.00135, "electrons": "31 σ, 32 π, 9 δ", "spin": 2, "S²": 2.01, "highest_filled_level_eV": -3.62, "dipole_D": 2.7, "spin_in_other_methods": {"LDA": 0, "ωB97M-V": 0, "MP2": 0, "CCSD(T)": 0}, "next_configuration_eV": 0.13, "starts_tried": 38}, {"distance_Å": 1.6, "screening": 0.000883, "electrons": "31 σ, 32 π, 9 δ", "spin": 2, "S²": 2.01, "highest_filled_level_eV": -3.35, "dipole_D": 2.89, "spin_in_other_methods": {"LDA": 0, "PBE0": 0, "ωB97M-V": 0, "MP2": 0, "CCSD(T)": 0}, "next_configuration_eV": 0.06, "starts_tried": 36}, {"distance_Å": 1.8, "screening": 0.000239, "electrons": "32 σ, 32 π, 8 δ", "spin": 2, "S²": 2.01, "highest_filled_level_eV": -4.15, "dipole_D": 2.32, "next_configuration_eV": 0.49, "starts_tried": 37}, {"distance_Å": 2.0, "screening": -0.000101, "electrons": "32 σ, 32 π, 8 δ", "spin": 2, "S²": 2.01, "highest_filled_level_eV": -4.23, "dipole_D": 3.18, "next_configuration_eV": 0.49, "starts_tried": 38}, {"distance_Å": 2.2, "screening": -0.000253, "electrons": "32 σ, 32 π, 8 δ", "spin": 0, "S²": 0.76, "highest_filled_level_eV": -4.39, "dipole_D": 3.05, "spin_in_other_methods": {"PBE0": 2, "Hartree–Fock": 4, "MP2": 2}, "next_configuration_eV": 0.02, "starts_tried": 42}]}, "convergence_with_the_basis": [{"distance_Å": 0.45, "r²SCAN_eV": {"double_zeta": 2755.1, "triple_zeta": 2729.2, "quadruple_zeta": 2725.5}, "triple_over_quadruple_in_%": 0.1}, {"distance_Å": 0.8, "r²SCAN_eV": {"double_zeta": 366.8, "triple_zeta": 364.9, "quadruple_zeta": 363.7}, "triple_over_quadruple_in_%": 0.3}, {"distance_Å": 1.4, "r²SCAN_eV": {"double_zeta": 26.43, "triple_zeta": 26.38, "quadruple_zeta": 26.24}, "triple_over_quadruple_in_%": 0.6}, {"distance_Å": 1.8, "r²SCAN_eV": {"double_zeta": 2.394, "triple_zeta": 2.448, "quadruple_zeta": 2.43}, "triple_over_quadruple_in_%": 0.8}], "against_VASP": {"about": "How close VASP's PAW files can come. These are other runs than those above: r²SCAN without spin and with Fermi smearing of 0.3 eV, for the pair and its atoms, so that both codes treat spin and occupations alike. The values are free energies. VASP had its PBE-made files, a cubic box of 11 Å and the stated cutoff. Its error is against PySCF with all electrons, and includes those of its frozen cores, its overlapping spheres, its cutoff and its box, and that of PySCF's basis. The box's reached 3.5% in tests with Cs, at 3 eV. VASP's error is given as a percentage only where the all-electron repulsion is over 3 eV. A null is a run that didn't converge or finish, as VASP's may not where its spheres overlap far.", "values": [{"distance_Å": 1.0, "all_electrons_eV": 148.5, "VASP_eV": {"Ge and Zr_sv at 400 eV": 113.9, "Ge_d and Zr_sv at 400 eV": 122.5, "Ge_sv_GW and Zr_sv_GW at 900 eV": 197.5}, "error_in_%": {"Ge and Zr_sv at 400 eV": -23.3, "Ge_d and Zr_sv at 400 eV": -17.5, "Ge_sv_GW and Zr_sv_GW at 900 eV": 33.1}}, {"distance_Å": 1.1, "all_electrons_eV": 96.72, "VASP_eV": {"Ge and Zr_sv at 400 eV": 80.36, "Ge_d and Zr_sv at 400 eV": 78.3, "Ge_sv_GW and Zr_sv_GW at 900 eV": 117.7}, "error_in_%": {"Ge and Zr_sv at 400 eV": -16.9, "Ge_d and Zr_sv at 400 eV": -19.0, "Ge_sv_GW and Zr_sv_GW at 900 eV": 21.7}}, {"distance_Å": 1.2, "all_electrons_eV": 62.88, "VASP_eV": {"Ge and Zr_sv at 400 eV": 57.21, "Ge_d and Zr_sv at 400 eV": 50.84, "Ge_sv_GW and Zr_sv_GW at 900 eV": 71.02}, "error_in_%": {"Ge and Zr_sv at 400 eV": -9.0, "Ge_d and Zr_sv at 400 eV": -19.1, "Ge_sv_GW and Zr_sv_GW at 900 eV": 13.0}}, {"distance_Å": 1.3, "all_electrons_eV": 40.62, "VASP_eV": {"Ge and Zr_sv at 400 eV": 40.21, "Ge_d and Zr_sv at 400 eV": 33.53, "Ge_sv_GW and Zr_sv_GW at 900 eV": 43.49}, "error_in_%": {"Ge and Zr_sv at 400 eV": -1.0, "Ge_d and Zr_sv at 400 eV": -17.5, "Ge_sv_GW and Zr_sv_GW at 900 eV": 7.0}}, {"distance_Å": 1.4, "all_electrons_eV": 25.92, "VASP_eV": {"Ge and Zr_sv at 400 eV": 27.23, "Ge_d and Zr_sv at 400 eV": 22.28, "Ge_sv_GW and Zr_sv_GW at 900 eV": 26.83}, "error_in_%": {"Ge and Zr_sv at 400 eV": 5.1, "Ge_d and Zr_sv at 400 eV": -14.0, "Ge_sv_GW and Zr_sv_GW at 900 eV": 3.5}}, {"distance_Å": 1.5, "all_electrons_eV": 16.09, "VASP_eV": {"Ge and Zr_sv at 400 eV": 17.46, "Ge_d and Zr_sv at 400 eV": 14.57, "Ge_sv_GW and Zr_sv_GW at 900 eV": 16.39}, "error_in_%": {"Ge and Zr_sv at 400 eV": 8.5, "Ge_d and Zr_sv at 400 eV": -9.4, "Ge_sv_GW and Zr_sv_GW at 900 eV": 1.9}}, {"distance_Å": 1.6, "all_electrons_eV": 9.423, "VASP_eV": {"Ge and Zr_sv at 400 eV": 10.41, "Ge_d and Zr_sv at 400 eV": 9.019, "Ge_sv_GW and Zr_sv_GW at 900 eV": 9.55}, "error_in_%": {"Ge and Zr_sv at 400 eV": 10.4, "Ge_d and Zr_sv at 400 eV": -4.3, "Ge_sv_GW and Zr_sv_GW at 900 eV": 1.4}}, {"distance_Å": 1.8, "all_electrons_eV": 1.725, "VASP_eV": {"Ge and Zr_sv at 400 eV": 2.083, "Ge_d and Zr_sv at 400 eV": 1.856, "Ge_sv_GW and Zr_sv_GW at 900 eV": 1.782}}, {"distance_Å": 2.0, "all_electrons_eV": -1.771, "VASP_eV": {"Ge and Zr_sv at 400 eV": -1.674, "Ge_d and Zr_sv at 400 eV": -1.717, "Ge_sv_GW and Zr_sv_GW at 900 eV": -1.731}}, {"distance_Å": 2.2, "all_electrons_eV": -3.149, "VASP_eV": {"Ge and Zr_sv at 400 eV": -3.123, "Ge_d and Zr_sv at 400 eV": -3.121, "Ge_sv_GW and Zr_sv_GW at 900 eV": -3.121}}]}, "notes_on_the_results": {"doubts": ["At 1.4 Å a coupled-cluster amplitude is over 0.25, so one determinant describes the pair poorly, and MP2 and CCSD(T) are less sure there."]}, "run_times": ["a free atom's levels in PySCF, in r²SCAN and then Hartree–Fock, to choose its frozen core, 2 runs (1 atoms): 3 to 7 s each on 16 vCPUs (AMD EPYC).", "all-electron runs of a free atom in PySCF: a search of its configurations in r²SCAN, and then LDA, PBE0, ωB97M-V, Hartree–Fock, MP2 and CCSD(T), 2 runs (1 atoms): 18 to 171 s each on 16 vCPUs (AMD EPYC, Intel Xeon).", "all-electron runs of the pair at each distance in PySCF: a search of its configurations in r²SCAN, and then LDA, PBE0, ωB97M-V, Hartree–Fock, MP2 and CCSD(T) (2 atoms): 5,881 s on 32 vCPUs (AMD EPYC).", "a search of the pair's configurations, in all-electron Hartree–Fock in PySCF (2 atoms): 3,002 s on 16 vCPUs (AMD EPYC).", "all-electron runs of a free atom in PySCF, from each high-spin filling of its s and d orbitals: r²SCAN, LDA, PBE0, ωB97M-V, Hartree–Fock, MP2 and CCSD(T) (1 atoms): 260 s on 16 vCPUs (AMD EPYC).", "all-electron r²SCAN single points without spin in PySCF, of the pair and its atoms (2 atoms): 170 s on 16 vCPUs (Intel Xeon)."]}